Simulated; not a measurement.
{"formula": "Rb2KCrH6", "space_group": "Fm-3m", "property": "magnetic ground state among collinear orders", "method": {"name": "r²SCAN", "program": "dft", "known_error": "On insulators without a U in our tests, it told rightly whether a magnet has a net moment or is an antiferromagnet in 124 of 135, missed measured ordered moments by 0.4 μB on average, and gave an order to 9 of 22 that really have none. Its competing phases and elements may have used any of our builds. Put on one zero, their energies agreed within 0.13 meV per atom in nine of ten, but about one magnetic run in fifty ended in another state."}, "notes": ["The moments are spins alone, and a site's is that within a sphere whose radius is about 0.4 of its atom's shortest bond."], "caution": "Some of these results are doubtful; see the notes after them.", "values": {"magnetic_order": "antiferromagnetic", "kind_of_order_is_decided_in_this_method": true, "net_moment_μB_per_formula_unit": 0.0, "site_moments_μB": {"Cr": [2.17, -2.17]}, "list_of_orders": [{"order": "the ground state's order (spins opposed in half of the Cr–Cr pairs at 6.12 Å)", "energy_meV_per_magnetic_atom": -1.2}, {"order": "spins opposed in 2/3 of the Cr–Cr pairs at 6.12 Å", "energy_meV_per_magnetic_atom": -1.0}, {"order": "parallel spins", "energy_meV_per_magnetic_atom": 0}, {"order": "no moments", "energy_meV_per_magnetic_atom": 3034}]}, "structure": {"cell": {"a": 8.662}, "sites": [["Rb", "8c", 0.25, 0.25, 0.25], ["K", "4a", 0, 0, 0], ["Cr", "4b", 0.5, 0.5, 0.5], ["H", "24e", 0.2981, 0, 0]], "relaxed_in": "r²SCAN", "starting_structure": "a calculated one from the Alexandria database"}, "ground_state": {"method": "r²SCAN", "program": "dft", "energy_above_hull_meV_per_atom": 0}, "notes_on_the_results": {"notes": ["By their coarse meshes of k-points, the list's energies can be several meV off.", "Spins are opposed in half of the Cr–Cr pairs at 6.12 Å and in all at 8.66 Å. The spins form alternating (111) layers, 5.0 Å apart. With its spins parallel, the net moment is 3.00 μB per formula unit, which counts the spin outside the spheres too.", "This is the lowest state found from four collinear starts. The list's distances and energies, per Cr, are from rougher runs with fewer k-points, on the structure relaxed from parallel spins. With the full k-points, and relaxed only where that promised a gain, this state lies 1.2 meV per Cr below parallel spins. Relaxing this order promised next to no gain, so its structure is the one to which the parallel start relaxed. In the list, the state at +3034 is a metal.", "Without a U, the gap in r²SCAN of a compound with moments on an open d shell can be several times too narrow."]}}